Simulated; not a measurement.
{"property": "adsorption energy", "adsorbate": "SiH(NMe2)3", "adsorbate_name": "tris(dimethylamino)silane", "adsorbate_formula": "C6H19N3Si", "surface": "bare RuAl(110)", "series": ["Adsorption of the dimethylaminosilanes on bare RuAl(110), changing the number of amino groups", "Adsorption of SiH(NMe2)3 on bare silicides and aluminides, changing the compound"], "definition": "The energy of the slab with one adsorbate, less those of the relaxed clean slab and the free adsorbate, so that a negative one means binding. It has no zero-point, thermal or spin–orbit term.", "method": "Plane-wave PAW DFT, with a dipole correction and Gaussian smearing of 0.2 eV, extrapolated to none. r²SCAN+rVV10 relaxed the slabs at a cutoff of 570 eV with a shifted 2×2 mesh, and their energies are single points with a Γ-centred 3×3 mesh. rev-vdW-DF2 and vdW-DF2 each relaxed the lowest structure and its references again, with no search of its own (so a looser form may be lower in it) and with the slab scaled to its own lattice, at 510 eV (570 for vdW-DF2). The free adsorbate is in a box, at Γ with 0.01 eV of smearing, relaxed from a conformer that the learned potential OrbMol chose. The DFT code's cutoffs are the middle of a smooth edge, and its single points have its search for lower electronic states. The slab's runs have no spin, though r²SCAN+rVV10 would lower the clean one's free energy at this smearing by 0.04 eV by making it magnetic, which is probably an artefact.", "slab": "The slab was cut from the bulk crystal, with 4 atomic layers. The lowest 2 are held at the bulk's places. Its cell has 32 Ru and 32 Al, and one adsorbate on one side, which is 1.00 per nm².", "search": "The learned potential PET-MAD with D3 and another learned potential proposed poses from 240 starts and 48 further moves. DFT took a few steps in 16 trials, and went on to relax 6. The search was for the whole molecule, and didn't look for its reactions, whose products may lie much lower. Starts were put in contact, so a barrier may lie between the gas and a structure here.", "known_errors": "Against 16 measured energies of NH₃ and small organic molecules on Cu, Ag, Au and Pt, r²SCAN+rVV10 failed our check. It missed them by 0.22 eV on average (31% of their mean), always binding too strongly, and changes between like cases by 0.22 eV (42%). The other methods' errors in the energies were 11% in rev-vdW-DF2, 34% in vdW-DF2 and 55% in RPBE (4 cases). None of those adsorbates had Si. Against the RPA on its own structures, on Cu, Ru, Mo and TiN, r²SCAN+rVV10 bound molecules more strongly by 0.42 eV on average (44%, in 38 cases), and atoms and radicals by 0.45 eV (12%, in 17). rev-vdW-DF2 did so by 21% and 13%. In 70 random cases, two searches that were at least as thorough as this one differed by over 0.05 eV in five (by up to 1.2 eV, or about 50%), and in a sixth only one of them found a minimum with the molecule whole. So a lower structure is missed in a few per cent or more. In 25 cases, 1.3 to 2 times the area moved the energy by 0.02 eV on average (1%), and 0.19 at most. On ten metallic faces two more held layers moved CO's and O's energies by 0.06 eV on average (2%), and by 0.13 at most.", "adsorption_energy_eV": {"r²SCAN+rVV10": -1.62, "rev-vdW-DF2": -1.43, "vdW-DF2": -0.72}, "agreement": "The 3 functionals agree on the sign. They span 0.90 eV, or 56% of r²SCAN+rVV10's value.", "lower_product_from_another_start": {"about": "So in r²SCAN+rVV10 the whole adsorbate is at best metastable. The barrier to this wasn't calculated and may be high, and other products may lie lower.", "binding": "It is split into C6H18N3Si (bonded to the surface's Ru) and H (bonded to the surface's Ru). Within the adsorbate 1 Si–H bond opened.", "energy_from_the_same_zero_eV": {"r²SCAN+rVV10": -3.19, "rev-vdW-DF2": -2.86, "vdW-DF2": -1.45}}, "log10_of_the_desorption_rate_per_s": {"about": "Only an estimate, which takes the binding energy for the barrier. Its prefactor of 1e16 per second is assumed, and could be off by two or three powers of ten. Each 0.1 eV of error in the energy is about another, and r²SCAN+rVV10 mostly binds too strongly, so the true rate is probably higher, and may lie outside the range. A reaction may come first.", "150 °C": {"r²SCAN+rVV10": -3, "range_over_the_functionals": [-3, 7]}, "300 °C": {"r²SCAN+rVV10": 2, "range_over_the_functionals": [2, 10]}}, "in_r²SCAN+rVV10": {"geometry": {"about": "A bond here is a distance within 0.4 Å of the sum of two covalent radii, or 0.3 Å with H.", "binding": "2 of its N are each bonded to 1 Ru of the surface.", "bonds_to_the_surface": {"adsorbate N (which had bonds to 2 C and 1 Si) to surface Ru": {"ang": [2.32, 2.33], "bond_index_ICOBI": [0.26, 0.26]}}, "height_of_its_lowest_N_over_the_outermost_Al_and_Ru_ang": 2.5, "its_most_changed_bonds_free_and_adsorbed_ang": {"Si–N": [[1.713, 1.788], [1.716, 1.788], [1.718, 1.725]], "C–N": [[1.445, 1.491], [1.448, 1.491], [1.446, 1.483], [1.446, 1.483]], "Si–H": [[1.49, 1.471]]}, "largest_move_in_the_slab_but_for_H_ang": {"Ru": 0.18}, "shortest_distance_to_its_periodic_images_ang": 4.78}, "parts_of_the_energy_eV": {"straining_the_slab": 0.23, "straining_the_adsorbate": 0.84, "between_its_periodic_images_without_the_slab": -0.01, "joining_the_two_in_those_shapes": -2.68}, "rVV10's_term_within_the_whole_eV": -0.82, "bader_charges_e": {"net_on_the_adsorbate's_atoms": 0.02, "at_its_closest_bonds_before_and_after": {"adsorbate N (which had bonds to 2 C and 1 Si)": [-1.54, -1.43], "surface Ru": [-1.84, -1.58]}}, "dipole_of_the_free_adsorbate_debye": 0.69, "work_function_clean_and_covered_eV": [4.82, 3.01], "d_band_centre_of_the_clean_site_from_the_fermi_level_eV": {"Ru": -0.92}, "other_relaxed_structures": [{"binding": "2 of its H are each bonded to 1 Ru of the surface.", "closest_bonds": ["adsorbate H (which had bonds to 1 C) to surface Ru, 1.97 Å", "adsorbate H (which had bonds to 1 C) to surface Ru, 1.99 Å"], "energy_from_the_same_zero_eV": -1.39}], "structure": {"about": "In Å, from the slab's nearest atom, with z along the outward normal.", "cell_ang": [[11.907, 0.0, 0.0], [-5.954, 8.42, 0.0], [0.0, 0.0, 27.0]], "adsorbate": ["Si 1.51 -0.72 2.85", "H 1.50 -2.11 2.37", "C 4.12 -0.80 2.86", "N 3.03 0.06 2.32", "C 3.28 1.41 2.87", "H 3.97 -1.84 2.57", "H 4.17 -0.72 3.95", "H 5.07 -0.46 2.42", "H 3.29 1.40 3.97", "H 2.54 2.13 2.51", "H 4.26 1.75 2.53", "C 1.50 -2.22 5.17", "N 1.51 -0.90 4.57", "C 1.50 0.15 5.58", "H 1.51 -2.99 4.41", "H 0.61 -2.36 5.80", "H 2.39 -2.36 5.81", "H 0.61 0.07 6.22", "H 1.51 1.14 5.13", "H 2.38 0.07 6.23", "C -0.25 1.42 2.87", "N -0.01 0.07 2.32", "C -1.11 -0.79 2.86", "H 0.49 2.13 2.52", "H -0.27 1.40 3.97", "H -1.23 1.77 2.53", "H -2.05 -0.44 2.42", "H -0.96 -1.83 2.57", "H -1.16 -0.71 3.95"], "nearest_atoms_of_the_slab": ["Ru 0.00 0.00 0.00", "Ru 3.02 0.00 0.00", "Al 1.51 -2.10 -0.22", "Al -1.48 2.10 -0.22", "Al 4.50 2.10 -0.22", "Ru -2.96 -0.01 -0.19", "Ru 5.99 -0.01 -0.19", "Al 4.49 -2.12 -0.22", "Al -1.46 -2.12 -0.23", "Al 1.51 2.08 -0.24", "Ru 3.00 4.20 -0.19", "Ru 0.03 4.20 -0.20", "Ru 0.02 -4.22 -0.19", "Ru 2.99 -4.22 -0.20"]}}, "as_the_other_functionals_relaxed_it": {"rev-vdW-DF2": {"lattice_longer_by_percent": 0.5, "bond_from_its_N_to_Ru_ang": 2.33}, "vdW-DF2": {"lattice_longer_by_percent": 2.7, "binding": "Its N is near enough to the surface's Ru for a long or partial bond.", "distance_from_its_N_to_Ru_ang": 2.65}}, "orbital_levels_from_the_vacuum_eV": {"about": "An empty level within 1.2 eV of the vacuum is left out.", "r²SCAN+rVV10": {"free_adsorbate": {"highest_filled": -4.91}}}, "runs_below": "They are those on the slab with its adsorbate, and any that ran out of memory. The references' had like inputs, and are left out with their warnings. The first steps were stopped after six on purpose, which the DFT code can call a failure.", "run_times": ["relaxations with a learned potential, and not DFT (93 atoms): 45 s on one shared H100.", "search for poses with the learned potential PET-MAD-S 1.6.0 and D3 (93 atoms): 1,547 s on 16 vCPUs (AMD EPYC).", "r²SCAN+rVV10 first steps from several poses in the DFT code, 5 runs (93 atoms): 364 to 853 s each on 8 vCPUs (AMD EPYC, Intel Xeon).", "r²SCAN+rVV10 relaxation, 6 runs (93 atoms): 51 to 1,220 s each on 8 vCPUs (AMD EPYC, Intel Xeon).", "r²SCAN+rVV10 single point, 3 runs (93 atoms): 253 to 872 s each on 8 vCPUs (AMD EPYC, Intel Xeon).", "rev-vdW-DF2 relaxation, 2 runs (93 atoms): 264 to 506 s each on 8 vCPUs (Intel Xeon).", "rev-vdW-DF2 single point, 2 runs (93 atoms): 89 to 127 s each on 8 vCPUs (Intel Xeon).", "vdW-DF2 relaxation, 2 runs (93 atoms): 374 to 588 s each on 8 vCPUs (AMD EPYC, Intel Xeon).", "vdW-DF2 single point, 2 runs (93 atoms): 148 to 297 s each on 8 vCPUs (Intel Xeon)."]}